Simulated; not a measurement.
{"formula": "RbMnI2Br", "space_group": "I4cm", "property": "relaxed structure and formation energy", "method": {"name": "r²SCAN+U+rVV10 (U = 1.7 eV on Mn)", "program": "our DFT code", "known_error": "On oxides and halides with a U in our tests, it missed measured formation enthalpies by 0.03 eV per atom and volumes by 2% on average. Its competing phases and elements may have used any of our builds. Put on one zero, their energies agreed within 0.13 meV per atom in nine of ten, but about one magnetic run in fifty ended in another state."}, "notes": ["A learned potential took the relaxation's first steps, and DFT finished it. No distortion of lower symmetry was looked for, except any that an order of spins or orbitals brings, so the crystal may be unstable against one.", "The values with spin–orbit coupling rest on a further run, with no atom moved and the spins started along c. All the others leave it out. In our tests on six compounds, our DFT code and VASP differed by 0.01 eV per atom on average in the coupling's effect on the formation energy.", "The hull is built from a list of measured and predicted phases of these elements, in the same method. Most of those were relaxed by a learned potential and then loosely by DFT, which in a few left the potential's cell as it was.", "The energies of the metals with a U, and of O₂, F₂ and Cl₂, each have a shift that is fitted to measured formation enthalpies.", "The formation energy is relative to bcc Rb, Mn's fitted energy, solid I₂ and solid Br₂.", "Our list of phases has no other structure of this formula, so none was compared.", "In our tests on five chlorides and bromides, the gap in r²SCAN with a U was up to 1.5 eV too narrow.", "With spin–orbit coupling a gap in r²SCAN+U+rVV10 is usually too narrow, so it needn't be nearer the real one than the gap without.", "r²SCAN+U+rVV10 can choose the wrong magnetic order, or give one to a crystal that really has none."], "values": {"formation_energy_eV_per_atom": -1.274, "energy_above_hull_meV_per_atom": 53, "band_gap_eV": 3.15, "gap_is_direct": false, "least_direct_gap_eV": 3.26, "density_g_per_cm3": 4.35, "volume_Å3_per_atom": 36.19, "magnetic_order": "antiferromagnetic", "kind_of_order_is_decided_in_this_method": true, "net_moment_μB_per_formula_unit": 0.0, "formation_energy_with_spin_orbit_eV_per_atom": -1.262, "band_gap_with_spin_orbit_eV": 2.95, "dimensions_of_bonding": 3, "is_polar": true, "nearest_neighbours_Å": {"Mn–Br": 2.52, "Mn–I": 2.86, "Rb–I": 3.67}, "neighbours": {"Rb": "8 I (4 at 3.67 to 3.72 and 4 at 4.49 to 4.53 Å) and 4 Br at 3.87 Å [distorted RbI₈Br₄ cuboctahedron]", "Mn": "1 Br at 2.52 Å and 4 I at 2.86 Å [MnBrI₄ square pyramid]", "I": "2 Mn at 2.86 Å (146° apart) and 4 Rb (2 at 3.67 to 3.72 and 2 at 4.49 to 4.53 Å)", "Br": "1 Mn at 2.52 Å and 4 Rb at 3.87 Å"}, "lowest_mixture_of_other_formulas": [{"formula": "Rb2MnI4", "space_group": "P2_1", "share_of_atoms": 0.467, "formation_energy_eV_per_atom": -1.347, "structure_is_by_analogy": true}, {"formula": "RbMnBr3", "space_group": "Pnma", "share_of_atoms": 0.333, "formation_energy_eV_per_atom": -1.585, "structure_is_by_analogy": true}, {"formula": "MnI2", "space_group": "P-3m1", "share_of_atoms": 0.2, "formation_energy_eV_per_atom": -0.848, "structure_is_from": "the Materials Project"}], "energy_above_that_mixture_meV_per_atom": 53}, "structure": {"cell": {"a": 7.739, "c": 12.084}, "sites": [["Rb", "4b", 0.5, 0, 0], ["Mn", "4a", 0, 0, 0.2062], ["I", "8c", 0.1943, 0.6943, 0.2526], ["Br", "4a", 0, 0, -0.0023]], "relaxed_in": "r²SCAN+U+rVV10 (U = 1.7 eV on Mn)", "before_relaxation": {"source": "a calculated one from the Alexandria database", "space_group": "I4cm", "cell": {"a": 7.709, "c": 13.011}, "sites": [["Rb", "4b", 0.5, 0, 0], ["Mn", "4a", 0, 0, 0.2018], ["I", "8c", 0.1916, 0.6916, 0.2531], ["Br", "4a", 0, 0, 0.0104]]}}, "notes_on_the_results": {"notes": ["Through its 4 I and 1 Br, Mn shares corners with 4 Mn (Mn–I–Mn 146°). That count leaves out Rb.", "Occupations of the d shells' natural orbitals, out of 1 for each spin, with U = 1.7 eV on Mn: Mn, majority 1.00 × 3, 0.99 × 2 and minority 0.11, 0.09, 0.04 × 2, 0.03.", "The band gap is indirect, from a point near k = (0.26, 0.08, 0) to Γ. At their nearest, the two edges' k-points lie 0.22 Å⁻¹ apart. The least direct gap lies at a point near k = (0.08, 0.02, 0). Here k is in the reciprocal axes of the conventional cell."]}, "run_times": {"relaxation_and_ground_state": ["The learned potential PET-OMat, first guess at the structure, which DFT may not use (10 atoms): 7 s on 4 vCPUs (AMD EPYC).", "Our DFT code, r²SCAN+U+rVV10 single point, 11 runs (spin-polarised): from 6 s (10 atoms, 16 k-points, light settings) to 11 s (10 atoms, 75 k-points, light settings) on 4 vCPUs (AMD EPYC), summing to 97 s.", "Our DFT code, r²SCAN+U+rVV10 single point, 4 runs (20 atoms, spin-polarised, light settings): from 9 s (16 k-points) to 21 s (32 k-points) on 16 vCPUs, summing to 60 s.", "Our DFT code, r²SCAN+U+rVV10 relaxation, 5 runs (10 atoms, spin-polarised): from 8 s (5×5×5 k-mesh, 2 steps) to 18 s (3×3×3 k-mesh, 7 steps) on 16 vCPUs, summing to 67 s.", "Our DFT code, r²SCAN+U+rVV10 single point with band energies, 5 runs (10 atoms, 5×5×5 k-mesh, spin-polarised): from 9 s (bands at 15 k-points) to 14 s (bands at 30 k-points) on 16 vCPUs (AMD EPYC), summing to 55 s.", "Our DFT code, r²SCAN+U+rVV10 single point with band energies (10 atoms, 16 k-points, bands at 13 k-points, spin-polarised): 11 s on 4 vCPUs (AMD EPYC).", "Our DFT code, r²SCAN+U+rVV10+SOC single point with band energies, 2 runs (10 atoms, 16 k-points): 8 s (bands at 13 k-points) and 14 s (with a search for the band edges over many further k-points) on 16 vCPUs (AMD EPYC).", "Together these used 62 vCPU-minutes."]}}